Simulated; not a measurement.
{"formula": "K2OsO4", "space_group": "C2/m", "property": "electric field gradients and quadrupole couplings", "method": {"name": "r²SCAN", "program": "dft", "known_error": "These runs use the DFT code's usual PAW data, as the ground state did."}, "notes": ["The gradients are for atoms at rest. Vzz is the tensor's principal value of largest size. A coupling is the size of eQVzz/h, for the isotope's tabulated quadrupole moment Q (Stone, IAEA, INDC(NDS)-0833, 2021). A site's number counts its element's sites in the structure's order.", "Spin–orbit coupling is left out, which can move the gradients at and beside Os. In our tests it moved some heavy elements' by next to nothing, and Bi's in Bi₂Se₃ by over half.", "We haven't compared a gradient at Os with measurement, so the known error doesn't cover it.", "The gradients are those of the magnetic state, whose order, uneven filling of the orbitals or slight distortion can give a site a gradient or an asymmetry that the structure's symmetry forbids. Where it makes a site's atoms differ, the largest is given. An NQR line leaves out the hyperfine field of that order, which would split it.", "The gradient at Os depends on how its open d shell is filled, which spin–orbit coupling, left out here, can change. In our tests on four salts of Fe with nearly degenerate d orbitals, the splittings were mostly 1.6 to 3 times too large.", "The remaining notes are on the crystal's structure and ground state.", "With spin–orbit coupling a gap in r²SCAN is usually too narrow, so it needn't be nearer the real one than the gap without.", "The magnetic orders were compared without spin–orbit coupling, which is strong on Os, and can change which is lowest.", "r²SCAN can choose the wrong magnetic order, or give one to a crystal that really has none."], "caution": "Some of these results are doubtful; see the notes after them.", "values": {"sites": {"K1": {"Vzz_1e21_V_per_m2": -1.45, "asymmetry": 0.6, "isotope": "39K", "quadrupole_coupling_size_MHz": 2.12, "highest_NQR_line_MHz": 1.12}, "K2": {"Vzz_1e21_V_per_m2": -1.57, "asymmetry": 0.98, "isotope": "39K", "quadrupole_coupling_size_MHz": 2.28, "highest_NQR_line_MHz": 1.31}, "Os": {"Vzz_1e21_V_per_m2": 8.83, "asymmetry": 0.49, "Vzz_axis": "at 61° to its shortest bond (to O)", "isotope": "189Os", "quadrupole_coupling_size_MHz": 184, "highest_NQR_line_MHz": 95.5}, "O1": {"Vzz_1e21_V_per_m2": 8.4, "asymmetry": 0.12, "isotope": "17O", "quadrupole_coupling_size_MHz": 5.2, "highest_NQR_line_MHz": 1.55}, "O2": {"Vzz_1e21_V_per_m2": 7.64, "asymmetry": 0.02, "isotope": "17O", "quadrupole_coupling_size_MHz": 4.73, "highest_NQR_line_MHz": 1.42}, "O3": {"Vzz_1e21_V_per_m2": 8.83, "asymmetry": 0.16, "isotope": "17O", "quadrupole_coupling_size_MHz": 5.47, "highest_NQR_line_MHz": 1.63}}}, "structure": {"cell": {"a": 12.447, "b": 6.027, "c": 7.526, "beta": 116.05}, "sites": [["K", "4i", 0.012, 0, 0.2365], ["K", "4i", 0.3439, 0, 0.2478], ["Os", "4i", 0.3246, 0, 0.7731], ["O", "4i", 0.1653, 0, 0.6239], ["O", "4i", 0.413, 0, 0.639], ["O", "8j", 0.1423, 0.2567, 0.0744]], "relaxed_in": "r²SCAN", "starting_structure": "a calculated one, made by putting other elements into a structure from the Materials Project or the Crystallography Open Database and relaxing it with the learned potential PET-OMat"}, "ground_state": {"method": "r²SCAN", "program": "dft", "energy_above_hull_meV_per_atom": 64, "magnetic_order": "antiferromagnetic", "kind_of_order_is_decided_in_this_method": false}, "notes_on_the_results": {"notes": ["By Löwdin's projections in the DFT code, Os's d orbitals hold 5.72 electrons, and dxy + dx²−y² − (dxz + dyz)/2 − dz² is 0.00, with z along the axis of Vzz. These counts move charge from anions to cations, so they compare only between sites with like neighbours, and to about 0.03 electron. A positive imbalance makes Vzz more positive, but uneven p orbitals, which aren't counted, often outweigh it.", "Where the asymmetry is near 1, Vzz's sign and axis say little.", "The remaining notes are on the crystal's structure and ground state.", "Started from a learned potential's guess instead, DFT relaxes the crystal into another form, with space group C2/m and 18.02 Å³ per atom, which is 10 meV per atom lower.", "The crystal lies 64 meV per atom above another structure of this formula, one from our own calculations in space group Amm2.", "Without a U, the gap in r²SCAN of a compound with moments on an open d shell can be several times too narrow."]}, "run_times": {"this_property": ["r²SCAN single point with electric field gradients (28 atoms, 108 k-points, spin-polarised): 28 s on 16 vCPUs (Intel Xeon).", "r²SCAN single point (28 atoms, 108 k-points, spin-polarised): 2.5 min on 16 vCPUs (Intel Xeon).", "Together these used 47 vCPU-minutes."]}}